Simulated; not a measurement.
{"formula": "LaOs4Sb12", "space_group": "Im-3", "property": "relaxed structure and ground state", "method": {"name": "r²SCAN+rVV10", "program": "dft", "spin_orbit_shift_from": {"band gap": "r²SCAN+rVV10+SOC", "formation energy": "r²SCAN+rVV10+SOC"}, "in_general": "The crystal is relaxed with density functional theory in a plane-wave PAW code, using r²SCAN+rVV10, with spin. That is r²SCAN, a meta-GGA functional, with the nonlocal rVV10 term for dispersion forces. DFT starts from a learned potential's guess (PET-MAD or PET-OMat) where that lies near the starting structure, and from the starting structure too where the guess goes far. A few collinear magnetic orders are tried wherever a moment survives, and the relaxation keeps the starting symmetry unless such an order lowers it. All this is at 0 K, for perfectly ordered crystals, without zero-point energy, spin–orbit coupling or a Hubbard U."}, "values": {"volume_Å3_per_atom": 23.9, "density_g_per_cm3": 9.65, "formation_energy_eV_per_atom": -0.261, "cohesive_energy_eV_per_atom": 4.51, "band_gap_eV": 0.0, "formation_energy_with_spin_orbit_eV_per_atom": -0.255, "band_gap_with_spin_orbit_eV": 0.0, "magnetic_order": "none"}, "structure": {"cell": {"a": 9.332}, "sites": [["La", "2a", 0, 0, 0], ["Os", "8c", 0.25, 0.25, 0.25], ["Sb", "24g", 0, 0.157, 0.3407]], "relaxed_in": "r²SCAN+rVV10", "starting_structure": "a calculated one from the Materials Project", "before_relaxation": {"space_group": "Im-3", "cell": {"a": 9.366}, "sites": [["La", "2a", 0, 0, 0], ["Os", "8c", 0.25, 0.25, 0.25], ["Sb", "24g", 0, 0.1574, 0.3404]]}}, "notes_on_the_results": {"notes": ["Relaxed LaOs₄Sb₁₂: space group Im-3, 17 atoms in the primitive cell, 23.90 Å³ per atom, 9.65 g/cm³", "Neighbours: La has 12 Sb at 3.50 Å [distorted icosahedron]. Os has 6 Sb at 2.63 Å [octahedron, angles 84 to 96°]. Sb has 2 Os at 2.63 Å (125° apart), 2 Sb at 2.93 and 2.97 Å and 1 La at 3.50 Å.", "Formation energy: −0.261 eV per atom, from double hcp La (space group P6_3/mmc), hcp Os (space group P6_3/mmc) and rhombohedral Sb (space group R-3m).", "Magnetism: no moments survive from a start with parallel spins.", "Band gap (r²SCAN+rVV10): none, so it is a metal. Its Fermi level lies about 0.6 eV below a gap of about 0.7 eV, with 1 hole between them for every 17 atoms. The density of states at the Fermi level, averaged over about 0.1 eV, is 0.56 per eV per atom.", "In r²SCAN+rVV10 it is a metal with spin–orbit coupling and without it. The coupling raises the density of states at the Fermi level by 0.05 per eV per atom, to 0.61.", "In r²SCAN+rVV10 the coupling raises the formation energy by 0.006 eV per atom, to −0.255."]}, "run_times": {"this_calculation": ["r²SCAN+rVV10 single point, 2 runs (17 atoms): 8 s (5×5×5 k-mesh, light settings) and 11 s (3×3×3 k-mesh, spin-polarised) on 4 vCPUs (AMD EPYC).", "r²SCAN+rVV10 single point, 2 runs (17 atoms): 18 s (5×5×5 k-mesh, spin-polarised, light settings) and 32 s (6×6×6 k-mesh) on 16 vCPUs (Intel Xeon).", "r²SCAN+rVV10 relaxation (17 atoms, 5×5×5 k-mesh, 5 steps): 40 s on 16 vCPUs (Intel Xeon).", "r²SCAN+rVV10 single point with band energies (17 atoms, 5×5×5 k-mesh, bands at 35 k-points): 9 s on 16 vCPUs (AMD EPYC).", "r²SCAN+rVV10 single point with density of states (17 atoms, 4×4×4 k-mesh, 8×8×8 k-mesh for the density of states): 23 s on 16 vCPUs (AMD EPYC).", "r²SCAN+rVV10+SOC single point with density of states (17 atoms, 4×4×4 k-mesh, 8×8×8 k-mesh for the density of states): 63 s on 16 vCPUs (AMD EPYC).", "Together these used 51 vCPU-minutes."]}}